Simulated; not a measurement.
{"formula": "CaPd2P2", "space_group": "P4/nmm", "property": "relaxed structure and formation energy", "method": {"name": "r²SCAN", "program": "dft", "known_error": "On compounds other than oxides and halides in our tests, it missed measured formation enthalpies by 0.06 eV per atom and volumes by 1.6% on average. Its competing phases and elements may have used any of our builds. Put on one zero, their energies agreed within 0.13 meV per atom in nine of ten, but about one magnetic run in fifty ended in another state."}, "notes": ["The hull is built from a list of measured and predicted phases of these elements, in the same method. Most of those were relaxed by a learned potential and then loosely by DFT, which in a few left the potential's cell as it was.", "In our tests the cohesive energies of 22 transition metals missed by 0.4 eV per atom on average, and a compound carries its elements' errors in proportion.", "The states at the Fermi level are averaged over about 0.1 eV.", "A label such as Pd1 counts that element's sites, in the structure's order.", "The formation energy is relative to fcc Ca, fcc Pd (ferromagnetic in r²SCAN, unlike the real metal; the moments lower that metal by about 10 meV per Pd atom) and black P (measured enthalpies usually start from red P or else from white P, which lies higher)."], "values": {"formation_energy_eV_per_atom": -0.832, "energy_above_hull_meV_per_atom": 94, "cohesive_energy_eV_per_atom": 4.24, "band_gap_eV": 0.0, "states_at_fermi_level_per_eV_per_atom": 0.4, "unenhanced_sommerfeld_coefficient_mJ_per_K2_per_mol_of_atoms": 0.94, "density_g_per_cm3": 6.07, "volume_Å3_per_atom": 17.23, "magnetic_order": "none", "dimensions_of_bonding": 3, "is_polar": false, "nearest_neighbours_Å": {"Pd–P": 2.35, "Ca–P": 3.18}, "neighbours": {"Ca": "8 P (4 at 3.18 and 4 at 3.19 Å) [1 more P at 3.78 Å]", "Pd1": "4 P at 2.48 Å and 4 Pd at 2.98 Å [PdP₄ tetrahedron, angles 106 to 116°]", "Pd2": "5 P (1 at 2.35 and 4 at 2.42 Å) [distorted PdP₅ square pyramid]", "P1": "4 Pd at 2.42 Å and 4 Ca at 3.18 Å", "P2": "5 Pd (1 at 2.35 and 4 at 2.48 Å) and 4 Ca at 3.19 Å"}, "shortest_distances_of_other_pairs_Å": {"Ca–Pd": 3.21}, "lowest_mixture_of_other_formulas": [{"formula": "Ca2Pd4P3", "space_group": "I-4m2", "share_of_atoms": 0.45, "formation_energy_eV_per_atom": -0.978, "structure_is_by_analogy": true}, {"formula": "Ca2Pd3P3", "space_group": "Immm", "share_of_atoms": 0.4, "formation_energy_eV_per_atom": -1.02, "structure_is_by_analogy": true}, {"formula": "PdP2", "space_group": "C2/c", "share_of_atoms": 0.15, "formation_energy_eV_per_atom": -0.497, "structure_is_from": "the Materials Project"}], "energy_above_that_mixture_meV_per_atom": 91}, "measured": ["Measured on CaPd2P2 (I4/mmm): Sommerfeld coefficient 1.24 mJ/(K² mol of atoms) (by low-temperature heat capacity, on a single crystal).", "Measured on CaPd2P2 (ThCr2Si2 type, I4/mmm): band gap 0 eV (a metal, no gap)."], "structure": {"origin_choice": 2, "cell": {"a": 4.213, "c": 9.711}, "sites": [["Ca", "2c", 0.25, 0.25, 0.254], ["Pd", "2a", 0.75, 0.25, 0], ["Pd", "2c", 0.25, 0.25, 0.6224], ["P", "2b", 0.75, 0.25, 0.5], ["P", "2c", 0.25, 0.25, 0.8646]], "relaxed_in": "r²SCAN", "before_relaxation": {"source": "a guess, made by putting other elements into a structure that a learned potential had relaxed, and scaling its cell", "space_group": "P4/nmm", "origin_choice": 2, "cell": {"a": 4.229, "c": 9.739}, "sites": [["Ca", "2c", 0.25, 0.25, 0.237], ["Pd", "2a", 0.75, 0.25, 0], ["Pd", "2c", 0.25, 0.25, 0.6271], ["P", "2b", 0.75, 0.25, 0.5], ["P", "2c", 0.25, 0.25, 0.8726]]}}, "notes_on_the_results": {"notes": ["DFT reaches this structure both by itself and after a learned potential has taken the relaxation's first steps. No distortion of lower symmetry was looked for, except any that an order of spins or orbitals brings, so the crystal may be unstable against one.", "Through its 8 P, Ca shares faces with 4 Ca and 5 Pd, edges with 4 Ca and 4 Pd, and corners with 4 Ca and 12 Pd. Through its 4 P, Pd1 shares edges with 4 Ca and 4 Pd, and corners with 8 Ca and 8 Pd (Pd–P–Pd 116 to 122°). Through its 5 P, Pd2 shares faces with 5 Ca, edges with 4 Pd, and corners with 4 Ca and 8 Pd (Pd–P–Pd 121 to 122°).", "The crystal lies 94 meV per atom above another structure of this formula, one from the Materials Project in space group I4/mmm. That structure has a formation energy of −0.926 eV per atom and 16.7 Å³ per atom, and is listed with 5 atoms in its primitive cell. On its own mesh of k-points, that structure's gap is zero in r²SCAN. The Materials Project or the COD lists a sample in that space group.", "No lower state came from starting with parallel or opposed spins."]}, "run_times": {"relaxation_and_ground_state": ["The learned potential PET-MAD, first guess at the structure, which DFT may not use (10 atoms): 15 s on 4 vCPUs (AMD EPYC).", "r²SCAN single point, 11 runs: from 5 s (10 atoms, 200 k-points, light settings) to 17 s (10 atoms, 64 k-points, spin-polarised) on 4 vCPUs, summing to 1.9 min.", "r²SCAN single point, 2 runs (20 atoms, spin-polarised, light settings): 17 s (100 k-points) and 19 s (108 k-points) on 16 vCPUs (Intel Xeon).", "r²SCAN relaxation, 2 runs (10 atoms): 16 s (100 k-points, 4 steps) and 22 s (216 k-points, 5 steps) on 4 vCPUs (Intel Xeon).", "r²SCAN single point with band energies (10 atoms, 256 k-points, bands at 144 k-points): 6 s on 16 vCPUs (AMD EPYC).", "Together these used 22 vCPU-minutes."]}}